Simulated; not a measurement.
{"formula": "Pb5Zr4TiO15", "space_group": "Cm", "property": "surface energy and band edges", "of": {"face": "(1 1 -2)", "terminations": ["half a plane of O, with Pb at 0.10 Å, Zr at 0.24 Å, O at 0.47 Å, O at 0.73 Å and PbO at 0.82 Å beneath it as cut", "half a plane of O, with O at 0.37 Å and PbZr at 0.61 Å beneath it as cut"]}, "method": {"name": "r²SCAN on a slab", "program": "dft"}, "notes": ["The cut leaves half of one plane on each side, and a face that ends in a whole plane can have very different values.", "The slab's two sides differ, so its energy and stress are their means, and any pair of numbers is in the order of the terminations.", "The slab is bare and stoichiometric. A learned potential (PET-OMat) chose its cut.", "The values leave out spin–orbit coupling.", "The remaining notes are on the crystal's structure and ground state.", "In a wide-gap oxide of Ti, V, Nb, Ta, Mo or W, the gap in r²SCAN is typically 0 to 15% below the measured edge of absorption, by our tests.", "With spin–orbit coupling a gap in r²SCAN is usually too narrow, so it needn't be nearer the real one than the gap without."], "caution": "Some of these results are doubtful; see the notes after them.", "structure": {"cell": {"a": 5.959, "b": 5.865, "c": 20.567, "beta": 90.74}, "sites": [["Pb", "2a", 0, 0, 0], ["Pb", "2a", 0.0004, 0, 0.204], ["Pb", "2a", -0.0019, 0, 0.7963], ["Pb", "2a", -0.0017, 0, 0.408], ["Pb", "2a", 0.9945, 0, 0.5936], ["Zr", "2a", 0.4425, 0, 0.704], ["Zr", "2a", 0.4457, 0, 0.315], ["Zr", "2a", 0.4443, 0, 0.9077], ["Zr", "2a", 0.4455, 0, 0.1115], ["Ti", "2a", 0.468, 0, 0.5099], ["O", "2a", 0.3956, 0, 0.6049], ["O", "2a", 0.4003, 0, 0.0126], ["O", "2a", 0.4, 0, 0.421], ["O", "2a", 0.3993, 0, 0.8088], ["O", "2a", 0.402, 0, 0.2165], ["O", "4b", 0.1554, 0.2525, 0.5147], ["O", "4b", 0.1613, 0.2368, 0.7122], ["O", "4b", 0.1637, 0.2364, 0.1196], ["O", "4b", 0.1655, 0.2375, 0.3231], ["O", "4b", 0.1624, 0.2363, 0.9157]], "relaxed_in": "r²SCAN", "starting_structure": "a calculated one from the Materials Project", "slab": {"atoms": 125, "thickness_A": 19.4, "surface_cell": {"a": 4.18, "b": 22.13, "gamma": 89.9}}}, "values": {"mean_surface_energy_J_per_m2": null, "ionisation_energy_eV": null, "electron_affinity_eV": null}, "ground_state": {"method": "r²SCAN", "program": "dft", "energy_above_hull_meV_per_atom": 34, "magnetic_order": "none"}, "notes_on_the_results": {"notes": ["As cut, the slab has an electric field inside, from a polar cut or from charge that passes between its sides, and it wasn't relaxed. Another termination of this face needn't have one. Such a field tilts a slab's levels, and makes its energy depend on its thickness. So its figures are unreliable, and none is given as a value.", "The cut breaks 6.5 Zr–O (2.03 to 2.19 Å), 4.3 Pb–O (2.40 to 2.43 Å) and 1.1 Ti–O (2.38 Å) bonds per nm², besides 10.8 Pb–O (2.80 to 3.06 Å) contacts, for the two new faces together."], "on_the_method": {"known_error": "None applies, since it gives no value."}}, "run_times": {"this_property": ["The learned potential PET-OMat, first guess at the structure, which DFT may not use (25 atoms): 12 s on 4 vCPUs (Intel Xeon).", "The learned potential PET-OMat, screening and relaxations of candidate slabs, 6 runs (at most 128 atoms): from 95 s (1 face) to 7.2 min (14 faces) on 16 vCPUs, summing to 18 min.", "r²SCAN single point, 29 runs: from 18 s (50 atoms, 32 k-points) to 11 min (125 atoms, 39 k-points, cell with vacuum) on 16 vCPUs (AMD EPYC), summing to 2.0 h.", "r²SCAN single point, 3 runs (25 atoms): from 27 s (50 k-points) to 37 s (35 k-points) on 4 vCPUs (AMD EPYC), summing to 1.7 min.", "r²SCAN single point, 3 runs (25 atoms, 30 k-points): 18 to 27 s each on 4 vCPUs, summing to 66 s.", "r²SCAN single point with band energies (25 atoms, 25 k-points, bands at 1 k-point): 18 s on 4 vCPUs (AMD EPYC).", "HSE06 single point with band energies (25 atoms, 25 k-points, bands at 4 k-points): 48 s on 16 vCPUs (AMD EPYC).", "Together these used 37 vCPU-hours.", "These runs were for 12 cuts of its faces together."]}}